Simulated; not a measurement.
{"material": "amorphous SiO₂/largely crystalline HfO₂ with an oxide layer of 50% In and 50% U", "family": "dipole layers between amorphous silica and largely crystalline hafnia", "design": {"dopant": "U", "codopant": "In", "share": 50}, "added_cations_1e14_per_cm2": {"In": 3.63, "U": 3.63}, "method": "Learned potentials made this structure. NEP89 quenched the two films, and PET-MAD relaxed them, and then, with every mass set to 25 u, melted the middle of the stack at 5000 K, held it at 3200 K for 4.5 ps, cooled it to 1400 K in 9 ps and then to 100 K, and relaxed it. r²SCAN at 500 eV (PAW, Γ point, dipole correction) then relaxed it for up to 12 steps, towards 0.12 eV/Å. Atoms tagged 0 stayed where the potentials put them, and those tagged 2 moved as one body. The undoped stacks' and crystalline oxides' values were calculated beforehand in the DFT code, with the same PAW files. A threshold shift is the vacuum step of a blank, which is the same stack with a layer of HfO₂, less this stack's.", "check_against_measurements": "This method missed its check: for six elements, differences between mean shifts were 0.32 V off, where 0.25 was allowed and predicting no change gives 0.44. That supports a large change's direction, and not its size. The other quantities are unchecked. No measured shift was compared for In. No measured shift was compared for U.", "limits": "There is no silicon channel, gate metal or fixed charge, and the layer was put at the interface by hand. The potentials have no explicit long-range electrostatics. PET-MAD's energies favour large dipoles more than r²SCAN's do, so it probably exaggerates differences between layers. The slab's free faces can set its gap. The melt's height is fixed by an assumed volume for each oxide, which the added thickness mostly repeats.", "note": "This is one small glass. Its step scatters from glass to glass by 0.6 to 1.2 V, depending on the layer, so only the mean of many is a prediction. A state's shares are as the DFT code divides it among the atoms, and another division would give other shares.", "zero_of_the_shifts": "The blank only adds HfO₂ to HfO₂, which should shift nothing, yet its vacuum step lies 0.26 ± 0.05 V from that of the stack with no layer, for an unknown cause. So the zero of these shifts is unsure by about that much, and those from the blank were mostly more negative than the measured ones. This layer's mean shift is negative from the blank and positive from the stack with no layer, so the calculation doesn't show which way it moves a threshold.", "threshold_shift_of_all_cells_V": {"mean": -0.14, "standard_error": 0.062, "cells": 125, "mean_from_the_stack_with_no_layer": 0.115}, "r2SCAN": {"vacuum_step_hafnia_less_silica_eV": -1.427, "slab_gap_eV": 1.336, "highest_filled_state_shares": {"O": 0.94, "Si": 0.0, "Hf": 0.04, "U": 0.01, "In": 0.0}, "lowest_empty_state_shares": {"O": 0.08, "Si": 0.0, "Hf": 0.0, "U": 0.92, "In": 0.0}, "threshold_shift_V": -0.518, "largest_force_left_eV_per_angstrom": 0.125, "dopants": {"In": {"effective_coordination_number": 4.38, "oxygen_bond_angstrom": 2.068, "share_of_its_oxygens_on_Si": 0.53, "share_of_its_oxygens_on_Hf": 0.29}, "U": {"effective_coordination_number": 4.47, "oxygen_bond_angstrom": 2.007, "share_of_its_oxygens_on_Si": 0.3, "share_of_its_oxygens_on_Hf": 0.5}}, "Si_O_Si_bridges": 40, "oxygens_on_one_Si": 16, "O_O_bonds": 0}, "structure_from_the_learned_potentials": {"cell_angstrom": [10.5, 10.5, 30.0], "elements": "O O O O O Si Si O Si Si Si Si O O O O O O Si O O O Si O Si Si O Si Si O O O O O O Si O O O O Si O O O O Si Si Si O O O Si Si Si O O O O O O O Si O O O Si O O Si Si O O Hf Hf O Hf Hf O Hf O O O O O Hf O O O O Hf O O Hf Hf Hf Hf Hf O Hf O O Hf Hf O O O O O O O O Hf O O Hf O Hf O O O O O Hf O O Hf O O O O O Hf O O O O Hf O Hf O O O Hf O O U O U In O O In O O U O In O O O U O In O O O O O O O", "tags": "11100010101011010011110001001100010111001110101101010011110111000111000021212112221112111112212111112221211122222222222121111112212221112112122211111111111111111111111111", "positions_angstrom": [[7.819, 0.521, 10.222], [1.364, 7.917, 9.787], [9.648, 9.232, 10.392], [3.056, 2.138, 5.364], [9.836, 2.84, 7.657], [6.588, 8.017, 8.614], [9.59, 8.164, 11.636], [6.633, 6.939, 7.409], [2.884, 8.251, 9.415], [5.746, 5.693, 6.921], [7.911, 4.16, 12.206], [9.728, 3.36, 6.102], [8.153, 9.6, 15.29], [9.174, 4.375, 13.176], [7.892, 8.933, 8.459], [0.794, 3.068, 12.17], [4.562, 0.267, 6.531], [6.863, 2.815, 7.597], [6.874, 6.982, 11.531], [2.004, 0.782, 11.606], [8.229, 2.947, 11.182], [6.412, 7.357, 10.046], [1.737, 2.535, 6.198], [1.404, 1.349, 7.274], [3.181, 6.99, 6.777], [0.79, 6.41, 9.999], [0.522, 5.616, 8.606], [4.098, 9.515, 7.398], [8.291, 1.347, 11.535], [9.816, 0.984, 11.938], [2.936, 9.624, 8.55], [5.341, 8.984, 8.287], [10.031, 4.957, 6.228], [7.06, 10.01, 17.75], [1.696, 6.51, 6.376], [0.69, 1.642, 11.365], [3.843, 8.301, 10.707], [2.946, 7.071, 12.825], [3.284, 7.019, 8.412], [5.412, 4.876, 8.283], [2.255, 10.476, 16.282], [0.51, 1.818, 9.76], [7.413, 5.468, 11.425], [1.871, 3.975, 6.966], [6.569, 3.725, 13.028], [6.883, 3.196, 6.002], [2.4, 5.612, 12.387], [0.242, 4.009, 13.368], [3.531, 8.483, 6.275], [1.411, 9.046, 15.93], [0.426, 2.668, 5.242], [4.145, 7.992, 12.266], [5.512, 3.273, 8.397], [0.095, 1.511, 8.229], [10.008, 6.708, 10.948], [0.678, 3.548, 19.024], [1.908, 5.574, 10.834], [1.129, 5.348, 13.35], [6.562, 4.777, 5.872], [9.727, 8.624, 18.667], [4.319, 9.281, 13.156], [8.728, 10.009, 9.311], [9.449, 0.382, 8.132], [4.343, 6.039, 6.197], [8.344, 2.953, 5.394], [6.848, 9.605, 16.183], [5.458, 2.824, 9.93], [5.533, 7.083, 12.476], [0.892, 5.282, 7.068], [4.426, 1.811, 6.155], [4.299, 2.592, 7.578], [5.72, 2.302, 5.307], [7.351, 1.764, 24.328], [0.198, 2.492, 20.662], [2.098, 0.62, 24.748], [0.478, 8.369, 20.456], [3.85, 1.77, 24.328], [9.168, 9.162, 21.078], [2.649, 7.805, 17.292], [2.095, 5.874, 24.756], [0.348, 3.023, 22.749], [9.098, 8.313, 24.697], [5.57, 4.343, 21.056], [3.761, 4.502, 19.192], [3.869, 2.904, 20.569], [5.603, 0.62, 24.751], [3.967, 7.063, 18.655], [4.703, 1.823, 13.095], [3.882, 1.675, 18.866], [7.351, 3.058, 20.573], [3.45, 9.745, 17.133], [0.346, 5.549, 22.941], [3.846, 7.024, 24.325], [2.351, 0.298, 19.284], [9.099, 9.681, 23.219], [5.632, 0.58, 19.055], [5.56, 5.678, 19.315], [1.959, 6.83, 20.67], [7.163, 3.672, 17.208], [2.087, 4.169, 21.167], [9.096, 5.872, 24.758], [0.347, 1.766, 24.328], [5.6, 9.685, 23.222], [8.793, 1.604, 20.457], [5.598, 5.876, 24.755], [5.637, 1.782, 20.75], [5.913, 5.389, 17.216], [7.154, 5.937, 14.753], [7.351, 0.298, 22.93], [5.598, 3.062, 24.702], [9.099, 3.058, 24.711], [2.097, 9.687, 23.219], [2.095, 8.315, 24.691], [0.347, 8.275, 22.738], [7.349, 7.021, 24.328], [0.347, 0.302, 22.933], [9.098, 4.431, 23.236], [7.358, 3.021, 22.749], [5.594, 8.316, 24.697], [10.113, 6.329, 19.797], [3.849, 8.276, 22.739], [6.958, 10.029, 20.208], [1.838, 5.165, 19.43], [2.089, 9.45, 21.18], [3.594, 4.576, 12.626], [8.808, 10.425, 19.271], [9.11, 4.286, 17.165], [7.353, 8.27, 22.741], [3.847, 5.548, 22.942], [3.712, 6.655, 15.792], [3.852, 0.302, 22.935], [5.598, 4.436, 23.233], [2.1, 3.061, 24.703], [2.637, 0.863, 15.03], [9.141, 3.973, 21.166], [8.025, 2.448, 15.629], [0.346, 7.023, 24.325], [4.224, 9.792, 19.829], [3.604, 8.036, 20.517], [9.097, 0.615, 24.749], [0.31, 0.36, 19.796], [7.35, 5.548, 22.941], [2.095, 4.434, 23.232], [3.85, 3.024, 22.746], [10.331, 0.762, 15.24], [5.504, 6.312, 15.311], [7.396, 1.061, 12.857], [10.19, 2.281, 16.41], [10.042, 9.085, 14.901], [10.401, 8.566, 12.951], [1.269, 6.322, 17.71], [3.17, 0.422, 13.173], [5.434, 7.133, 20.775], [6.836, 2.151, 18.462], [6.367, 1.959, 14.429], [6.013, 8.2, 16.027], [7.342, 8.037, 20.639], [0.432, 3.392, 14.864], [8.011, 7.976, 12.056], [9.31, 1.289, 17.756], [9.457, 6.565, 17.992], [2.192, 1.699, 20.773], [4.845, 3.36, 11.713], [1.534, 0.948, 17.392], [7.456, 6.976, 18.902], [9.393, 7.201, 16.248], [5.646, 3.312, 15.682], [1.874, 8.734, 18.913], [5.894, 0.323, 15.568], [7.227, 4.484, 19.14]]}, "structure_after_r2SCAN": {"cell_angstrom": [10.5, 10.5, 30.0], "elements": "O O O O O Si Si O Si Si Si Si O O O O O O Si O O O Si O Si Si O Si Si O O O O O O Si O O O O Si O O O O Si Si Si O O O Si Si Si O O O O O O O Si O O O Si O O Si Si O O Hf Hf O Hf Hf O Hf O O O O O Hf O O O O Hf O O Hf Hf Hf Hf Hf O Hf O O Hf Hf O O O O O O O O Hf O O Hf O Hf O O O O O Hf O O Hf O O O O O Hf O O O O Hf O Hf O O O Hf O O U O U In O O In O O U O In O O O U O In O O O O O O O", "tags": "11100010101011010011110001001100010111001110101101010011110111000111000021212112221112111112212111112221211122222222222121111112212221112112122211111111111111111111111111", "positions_angstrom": [[7.77, 0.497, 10.128], [1.391, 7.849, 9.864], [9.617, 9.18, 10.354], [3.056, 2.138, 5.364], [9.836, 2.84, 7.657], [6.588, 8.017, 8.614], [9.521, 8.096, 11.572], [6.633, 6.939, 7.409], [2.873, 8.246, 9.408], [5.746, 5.693, 6.921], [7.837, 4.036, 12.228], [9.728, 3.36, 6.102], [7.512, 9.671, 14.943], [9.124, 4.267, 13.166], [7.892, 8.933, 8.459], [0.79, 2.904, 12.286], [4.562, 0.267, 6.531], [6.863, 2.815, 7.597], [6.808, 6.89, 11.51], [1.9, 0.606, 11.518], [8.194, 2.894, 11.14], [6.412, 7.283, 10.014], [1.737, 2.535, 6.198], [1.404, 1.349, 7.274], [3.181, 6.99, 6.777], [0.791, 6.345, 10.026], [0.522, 5.616, 8.606], [4.098, 9.515, 7.398], [8.231, 1.295, 11.444], [9.734, 0.915, 11.886], [2.936, 9.624, 8.55], [5.341, 8.984, 8.287], [10.031, 4.957, 6.228], [6.492, 9.665, 17.459], [1.696, 6.51, 6.376], [0.635, 1.55, 11.358], [3.861, 8.298, 10.672], [2.846, 7.043, 12.756], [3.284, 7.019, 8.412], [5.412, 4.876, 8.283], [1.758, 10.16, 16.074], [0.478, 1.848, 9.766], [7.301, 5.362, 11.5], [1.871, 3.975, 6.966], [6.508, 3.472, 12.998], [6.883, 3.196, 6.002], [2.34, 5.534, 12.439], [0.175, 3.861, 13.451], [3.531, 8.483, 6.275], [0.856, 8.805, 15.703], [0.426, 2.668, 5.242], [4.088, 7.942, 12.221], [5.512, 3.273, 8.397], [0.095, 1.511, 8.229], [9.967, 6.641, 10.917], [-0.074, 3.062, 18.542], [1.848, 5.438, 10.888], [1.109, 5.187, 13.428], [6.562, 4.777, 5.872], [9.076, 8.314, 18.334], [4.273, 9.207, 13.136], [8.727, 9.996, 9.282], [9.449, 0.382, 8.132], [4.343, 6.039, 6.197], [8.344, 2.953, 5.394], [6.24, 9.37, 15.883], [5.434, 2.835, 9.936], [5.445, 7.005, 12.421], [0.892, 5.282, 7.068], [4.426, 1.811, 6.155], [4.299, 2.592, 7.578], [5.72, 2.302, 5.307], [6.6, 1.34, 24.017], [-0.511, 2.091, 20.376], [1.347, 0.196, 24.437], [-0.24, 7.928, 20.17], [3.099, 1.346, 24.017], [8.44, 8.755, 20.744], [1.971, 7.451, 16.998], [1.344, 5.45, 24.445], [-0.404, 2.6, 22.438], [8.347, 7.889, 24.386], [4.773, 3.928, 20.766], [2.946, 4.162, 18.923], [3.126, 2.526, 20.265], [4.851, 0.196, 24.44], [3.292, 6.731, 18.354], [4.526, 1.661, 12.956], [3.16, 1.307, 18.589], [6.619, 2.661, 20.295], [2.91, 9.404, 16.95], [-0.406, 5.125, 22.63], [3.094, 6.6, 24.014], [1.659, -0.107, 19.087], [8.347, 9.257, 22.908], [4.915, 0.214, 18.74], [4.725, 5.262, 19.033], [1.303, 6.415, 20.393], [6.548, 3.404, 17.021], [1.183, 3.724, 20.796], [8.344, 5.448, 24.447], [-0.404, 1.342, 24.018], [4.848, 9.261, 22.912], [8.069, 1.202, 20.234], [4.846, 5.452, 24.444], [4.9, 1.393, 20.426], [5.136, 4.988, 16.929], [6.617, 5.52, 14.726], [6.599, -0.126, 22.619], [4.846, 2.638, 24.392], [8.348, 2.634, 24.4], [1.346, 9.263, 22.908], [1.343, 7.891, 24.38], [-0.404, 7.851, 22.428], [6.597, 6.597, 24.017], [-0.404, -0.122, 22.622], [8.346, 4.007, 22.925], [6.606, 2.597, 22.438], [4.843, 7.892, 24.386], [9.526, 5.999, 19.418], [3.097, 7.852, 22.428], [6.23, 9.644, 19.89], [0.988, 4.828, 19.132], [1.358, 9.034, 20.879], [3.651, 4.626, 12.767], [8.094, 10.098, 18.996], [8.349, 4.377, 16.98], [6.601, 7.846, 22.43], [3.096, 5.124, 22.631], [3.187, 6.437, 15.512], [3.1, -0.122, 22.624], [4.847, 4.012, 22.922], [1.348, 2.637, 24.392], [2.137, 0.616, 14.876], [8.428, 3.579, 20.825], [7.677, 2.293, 15.539], [-0.405, 6.599, 24.014], [3.541, 9.439, 19.62], [2.905, 7.657, 20.23], [8.345, 0.191, 24.438], [-0.394, 0.006, 19.524], [6.598, 5.124, 22.631], [1.344, 4.01, 22.921], [3.098, 2.6, 22.435], [9.817, 0.659, 15.088], [4.937, 5.989, 15.049], [7.274, 0.884, 12.684], [9.848, 2.043, 16.41], [9.452, 8.998, 14.704], [10.279, 8.528, 12.901], [0.605, 5.971, 17.332], [2.999, 0.254, 13.136], [4.739, 6.723, 20.466], [6.232, 1.779, 18.208], [6.181, 1.584, 14.284], [5.576, 7.892, 15.644], [6.617, 7.649, 20.305], [0.226, 3.254, 14.967], [7.95, 7.885, 12.025], [8.744, 1.021, 17.547], [8.75, 6.39, 17.558], [1.483, 1.293, 20.536], [4.757, 3.305, 11.717], [0.942, 0.582, 17.174], [6.833, 6.649, 18.51], [8.821, 7.225, 15.822], [5.235, 2.871, 15.443], [1.19, 8.342, 18.634], [5.231, 0.098, 15.415], [6.429, 4.144, 18.925]]}, "run_times": ["melt and quench of 2 cells with the learned potential PET-MAD, 64 runs (170 atoms): 2,720 to 5,560 s each on 4 vCPUs (AMD EPYC, Intel Xeon).", "r²SCAN relaxation, 128 runs (170 atoms): 458 to 3,159 s each on 16 vCPUs (AMD EPYC, Intel Xeon).", "HSE06 single point, 4 runs (170 atoms): 828 to 1,350 s each on 16 vCPUs (AMD EPYC, Intel Xeon)."]}